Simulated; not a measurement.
{"material": "amorphous SiO₂/largely crystalline HfO₂ with an oxide layer of 75% Ti and 25% Ta", "family": "dipole layers between amorphous silica and largely crystalline hafnia", "design": {"dopant": "Ti", "codopant": "Ta", "share": 25}, "added_cations_1e14_per_cm2": {"Ta": 1.81, "Ti": 5.44}, "method": "Learned potentials made this structure. NEP89 quenched the two films, and PET-MAD relaxed them, and then, with every mass set to 25 u, melted the middle of the stack at 5000 K, held it at 3200 K for 4.5 ps, cooled it to 1400 K in 9 ps and then to 100 K, and relaxed it. r²SCAN at 500 eV (PAW, Γ point, dipole correction) then relaxed it for up to 12 steps, towards 0.12 eV/Å. Atoms tagged 0 stayed where the potentials put them, and those tagged 2 moved as one body. The undoped stacks' and crystalline oxides' values were calculated beforehand in the DFT code, with the same PAW files. A threshold shift is the vacuum step of a blank, which is the same stack with a layer of HfO₂, less this stack's.", "check_against_measurements": "This method missed its check: for six elements, differences between mean shifts were 0.32 V off, where 0.25 was allowed and predicting no change gives 0.44. That supports a large change's direction, and not its size. The other quantities are unchecked. Measured with Ti alone, in other stacks: about +0.25 V for 1 nm of its oxide (Maeng et al., Applied Physics Letters 96, 082905, 2010).", "limits": "There is no silicon channel, gate metal or fixed charge, and the layer was put at the interface by hand. The potentials have no explicit long-range electrostatics. PET-MAD's energies favour large dipoles more than r²SCAN's do, so it probably exaggerates differences between layers. The slab's free faces can set its gap. The melt's height is fixed by an assumed volume for each oxide, which the added thickness mostly repeats.", "note": "This is one small glass. Its step scatters from glass to glass by 0.6 to 1.2 V, depending on the layer, so only the mean of many is a prediction. A state's shares are as the DFT code divides it among the atoms, and another division would give other shares.", "zero_of_the_shifts": "The blank only adds HfO₂ to HfO₂, which should shift nothing, yet its vacuum step lies 0.26 ± 0.05 V from that of the stack with no layer, for an unknown cause. So the zero of these shifts is unsure by about that much, and those from the blank were mostly more negative than the measured ones.", "threshold_shift_of_all_cells_V": {"mean": -0.002, "standard_error": 0.066, "cells": 128, "mean_from_the_stack_with_no_layer": 0.263}, "r2SCAN": {"vacuum_step_hafnia_less_silica_eV": -1.709, "slab_gap_eV": 2.847, "highest_filled_state_shares": {"O": 0.95, "Si": 0.0, "Hf": 0.05, "Ta": 0.0, "Ti": 0.0}, "lowest_empty_state_shares": {"O": 0.22, "Si": 0.0, "Hf": 0.06, "Ta": 0.01, "Ti": 0.71}, "threshold_shift_V": 0.711, "largest_force_left_eV_per_angstrom": 0.181, "dopants": {"Ta": {"effective_coordination_number": 4.56, "oxygen_bond_angstrom": 1.906, "share_of_its_oxygens_on_Si": 0.3, "share_of_its_oxygens_on_Hf": 0.4}, "Ti": {"effective_coordination_number": 4.25, "oxygen_bond_angstrom": 1.862, "share_of_its_oxygens_on_Si": 0.14, "share_of_its_oxygens_on_Hf": 0.64}}, "Si_O_Si_bridges": 44, "oxygens_on_one_Si": 8, "O_O_bonds": 0}, "structure_from_the_learned_potentials": {"cell_angstrom": [10.5, 10.5, 29.0], "elements": "O O Si Si Si Si O Si O O O Si O O O O O O O O Si Si Si Si O O O O O O O Si O O O O O O Si O Si O O O Si Si Si Si O O Si Si Si O O O Si O O O O O O Si Si Si O O O O O O Hf O O O Hf O Hf O O Hf Hf O Hf O O O O Hf O Hf Hf O O O O O O O O O O O O O O O O Hf O O Hf Hf O Hf O O O O Hf Hf Hf O Hf Hf Hf Hf O O O O O O Hf O O O O Hf Hf O O Hf O O O Ta O O Ti Ti O O O O O Ti Ti O O O Ta O O O O Ti Ti", "tags": "0100001111100111010100100100001000100110110110111110111110110001001100001121112222212221222111221122212121111112122221121212122112112221121121211111111111111111111111111", "positions_angstrom": [[1.488, 1.186, 7.014], [3.721, 1.323, 10.291], [5.208, 3.607, 6.358], [2.001, 6.512, 8.579], [0.108, 1.765, 7.709], [2.524, 10.424, 6.788], [0.222, 3.947, 10.992], [7.952, 1.202, 11.951], [3.12, 2.978, 12.625], [3.266, 0.436, 12.895], [6.779, 2.31, 12.194], [10.142, 4.735, 8.009], [2.964, 9.984, 8.307], [9.585, 8.96, 10.499], [4.762, 9.516, 10.265], [8.119, 0.315, 13.276], [0.076, 7.246, 5.215], [9.038, 8.109, 12.886], [6.92, 10.474, 6.227], [4.983, 7.084, 11.315], [5.449, 0.636, 6.561], [6.545, 5.991, 6.5], [4.483, 5.584, 11.51], [3.738, 6.014, 6.223], [5.057, 3.62, 7.975], [6.632, 3.872, 10.033], [7.717, 6.801, 5.744], [5.443, 2.107, 5.882], [2.614, 6.814, 5.391], [1.752, 9.341, 5.857], [2.331, 7.166, 10.012], [5.653, 4.68, 9.038], [9.348, 0.839, 7.2], [1.266, 7.563, 7.583], [7.06, 8.349, 10.644], [9.539, 5.99, 7.188], [3.376, 6.123, 7.808], [2.845, 8.412, 12.446], [9.357, 4.8, 10.699], [9.103, 8.836, 6.33], [5.589, 8.557, 11.298], [0.113, 1.786, 9.305], [10.342, 3.314, 7.228], [9.356, 1.906, 11.648], [6.794, 3.83, 11.639], [9.23, 7.217, 6.144], [2.985, 1.588, 11.772], [5.84, 8.353, 14.435], [4.396, 5.045, 9.991], [9.058, 4.39, 9.162], [0.174, 2.315, 10.837], [4.172, 0.146, 9.186], [2.254, 7.148, 11.647], [8.282, 4.434, 11.861], [9.272, 6.402, 10.659], [0.697, 7.145, 11.973], [9.754, 7.676, 11.511], [7.96, 9.428, 8.424], [1.412, 1.535, 11.432], [7.621, 0.353, 10.616], [6.523, 4.466, 5.932], [3.907, 4.44, 5.795], [3.986, 0.092, 6.041], [8.083, 9.42, 10.018], [1.427, 7.761, 5.966], [8.323, 10.082, 6.998], [5.584, 4.688, 12.306], [2.995, 5.754, 12.164], [5.176, 6.732, 6.033], [1.083, 5.178, 8.619], [6.45, 5.825, 8.151], [5.37, 0.556, 8.18], [7.599, 9.684, 19.372], [8.125, 6.149, 17.751], [7.539, 4.229, 21.963], [6.567, 1.866, 15.543], [4.165, 7.589, 19.589], [2.444, 2.097, 18.682], [7.539, 8.01, 23.342], [0.544, 6.763, 21.76], [4.039, 4.235, 21.972], [5.79, 5.346, 22.246], [4.037, 8.013, 23.348], [7.626, 3.626, 19.175], [5.789, 0.102, 22.254], [0.539, 4.234, 21.972], [9.289, 1.464, 23.735], [7.368, 1.085, 18.289], [2.288, 1.469, 23.742], [4.039, 2.765, 23.366], [5.789, 1.466, 23.732], [8.567, 7.816, 16.45], [7.591, 6.642, 19.665], [9.368, 5.508, 20.051], [2.289, 9.161, 23.779], [2.289, 3.914, 23.785], [3.416, 4.351, 17.54], [6.12, 4.386, 16.88], [9.285, 3.909, 23.784], [0.542, 9.488, 21.962], [4.031, 1.516, 21.779], [2.062, 7.953, 19.313], [2.288, 6.719, 23.726], [9.577, 3.655, 16.28], [7.538, 1.511, 21.777], [0.405, 3.971, 13.784], [8.856, 8.163, 19.514], [5.797, 5.561, 20.12], [7.58, 4.278, 14.413], [9.21, 4.355, 18.119], [2.564, 7.31, 16.657], [4.027, 6.764, 21.762], [3.934, 5.953, 16.039], [0.541, 8.011, 23.347], [5.791, 9.157, 23.774], [2.289, 0.107, 22.26], [7.539, 9.484, 21.956], [2.32, 5.479, 20.157], [3.881, 9.396, 18.629], [4.037, 9.488, 21.962], [2.009, 9.116, 17.515], [0.539, 2.764, 23.367], [3.967, 0.886, 19.406], [9.29, 6.714, 23.714], [0.549, 1.111, 19.536], [9.289, 5.345, 22.246], [2.289, 5.351, 22.251], [5.13, 4.443, 18.566], [5.92, 0.289, 20.171], [5.792, 3.911, 23.785], [9.639, 6.224, 15.324], [2.254, 0.191, 20.238], [5.787, 6.717, 23.713], [0.541, 1.516, 21.78], [7.539, 2.762, 23.363], [5.244, 2.66, 19.56], [0.158, 7.862, 17.145], [9.288, 9.154, 23.772], [9.217, 9.49, 15.536], [1.671, 3.413, 17.4], [9.29, 0.101, 22.255], [7.207, 7.698, 15.011], [7.537, 6.758, 21.758], [0.79, 6.473, 19.573], [4.756, 0.974, 17.471], [4.689, 7.261, 14.762], [10.463, 2.828, 18.674], [2.22, 9.636, 13.854], [5.783, 8.907, 12.887], [2.115, 5.36, 15.215], [9.408, 9.644, 13.815], [7.003, 2.07, 19.811], [5.595, 9.712, 15.337], [1.998, 2.693, 15.567], [2.588, 9.871, 15.675], [9.164, 0.384, 20.136], [0.567, 10.389, 13.465], [0.955, 6.856, 15.723], [6.104, 3.636, 15.222], [6.17, 8.168, 19.756], [4.65, 6.486, 18.017], [7.298, 9.25, 17.406], [6.25, 0.397, 16.638], [0.655, 10.447, 18.004], [0.62, 5.222, 17.92], [1.118, 8.028, 14.452], [4.424, 4.252, 14.837], [9.396, 4.494, 14.699], [2.23, 3.739, 14.13]]}, "structure_after_r2SCAN": {"cell_angstrom": [10.5, 10.5, 29.0], "elements": "O O Si Si Si Si O Si O O O Si O O O O O O O O Si Si Si Si O O O O O O O Si O O O O O O Si O Si O O O Si Si Si Si O O Si Si Si O O O Si O O O O O O Si Si Si O O O O O O Hf O O O Hf O Hf O O Hf Hf O Hf O O O O Hf O Hf Hf O O O O O O O O O O O O O O O O Hf O O Hf Hf O Hf O O O O Hf Hf Hf O Hf Hf Hf Hf O O O O O O Hf O O O O Hf Hf O O Hf O O O Ta O O Ti Ti O O O O O Ti Ti O O O Ta O O O O Ti Ti", "tags": "0100001111100111010100100100001000100110110110111110111110110001001100001121112222212221222111221122212121111112122221121212122112112221121121211111111111111111111111111", "positions_angstrom": [[1.488, 1.186, 7.014], [3.766, 1.343, 10.264], [5.208, 3.607, 6.358], [2.001, 6.512, 8.579], [0.108, 1.765, 7.709], [2.524, 10.424, 6.788], [0.279, 3.911, 10.948], [8.004, 1.177, 11.99], [3.14, 3.097, 12.48], [3.32, 0.536, 12.863], [6.846, 2.311, 12.19], [10.142, 4.735, 8.009], [2.964, 9.984, 8.307], [9.622, 8.966, 10.462], [4.766, 9.479, 10.213], [8.171, 0.349, 13.358], [0.076, 7.246, 5.215], [9.068, 8.07, 12.844], [6.92, 10.474, 6.227], [5.098, 7.074, 11.436], [5.449, 0.636, 6.561], [6.545, 5.991, 6.5], [4.542, 5.594, 11.556], [3.738, 6.014, 6.223], [5.057, 3.62, 7.975], [6.628, 3.82, 9.992], [7.717, 6.801, 5.744], [5.443, 2.107, 5.882], [2.614, 6.814, 5.391], [1.752, 9.341, 5.857], [2.384, 7.164, 9.996], [5.653, 4.68, 9.038], [9.348, 0.839, 7.2], [1.266, 7.563, 7.583], [7.086, 8.299, 10.57], [9.539, 5.99, 7.188], [3.376, 6.123, 7.808], [2.976, 8.484, 12.358], [9.442, 4.797, 10.664], [9.103, 8.836, 6.33], [5.635, 8.576, 11.25], [0.093, 1.748, 9.302], [10.342, 3.314, 7.228], [9.405, 1.884, 11.671], [6.866, 3.799, 11.573], [9.23, 7.217, 6.144], [3.024, 1.654, 11.725], [5.947, 8.712, 14.346], [4.443, 5.08, 10.034], [9.059, 4.39, 9.153], [0.2, 2.283, 10.82], [4.172, 0.146, 9.186], [2.33, 7.214, 11.624], [8.332, 4.43, 11.773], [9.425, 6.395, 10.634], [0.787, 7.271, 11.974], [9.829, 7.698, 11.478], [7.96, 9.428, 8.424], [1.457, 1.528, 11.395], [7.656, 0.305, 10.678], [6.523, 4.466, 5.932], [3.907, 4.44, 5.795], [3.986, 0.092, 6.041], [8.109, 9.4, 10.008], [1.427, 7.761, 5.966], [8.323, 10.082, 6.998], [5.66, 4.638, 12.318], [3.04, 5.81, 12.184], [5.176, 6.732, 6.033], [1.083, 5.178, 8.619], [6.45, 5.825, 8.151], [5.37, 0.556, 8.18], [7.594, 10.152, 19.043], [7.992, 6.392, 17.538], [7.596, 4.607, 21.688], [6.478, 2.425, 15.24], [4.256, 7.953, 19.387], [2.447, 2.44, 18.416], [7.597, 8.388, 23.067], [0.601, 7.141, 21.486], [4.096, 4.613, 21.698], [5.847, 5.724, 21.972], [4.094, 8.391, 23.073], [7.505, 4.067, 18.736], [5.847, 0.479, 21.98], [0.596, 4.612, 21.698], [9.346, 1.842, 23.46], [7.358, 1.568, 18.026], [2.345, 1.847, 23.468], [4.096, 3.143, 23.091], [5.846, 1.844, 23.458], [8.641, 8.198, 16.53], [7.615, 7.034, 19.415], [9.414, 5.944, 19.778], [2.346, 9.539, 23.504], [2.346, 4.291, 23.511], [3.627, 4.583, 17.406], [5.96, 5.04, 16.299], [9.343, 4.287, 23.509], [0.599, 9.866, 21.688], [4.089, 1.894, 21.505], [2.209, 8.343, 19.272], [2.345, 7.097, 23.451], [9.516, 3.951, 16.012], [7.595, 1.889, 21.502], [0.48, 4.498, 13.657], [8.766, 8.554, 18.801], [5.877, 5.948, 19.883], [7.616, 4.794, 14.17], [9.273, 4.693, 17.825], [2.686, 7.571, 16.663], [4.084, 7.142, 21.487], [4.034, 6.234, 15.921], [0.598, 8.389, 23.072], [5.848, 9.535, 23.499], [2.346, 0.485, 21.985], [7.596, 9.862, 21.681], [2.338, 5.808, 19.88], [3.97, 9.782, 18.408], [4.095, 9.866, 21.688], [2.09, 9.433, 17.412], [0.596, 3.142, 23.092], [3.994, 1.295, 19.144], [9.348, 7.092, 23.44], [0.609, 1.481, 19.245], [9.346, 5.723, 21.972], [2.346, 5.729, 21.976], [5.435, 4.842, 18.233], [5.964, 0.726, 19.903], [5.849, 4.289, 23.51], [9.672, 6.578, 15.396], [2.31, 0.563, 19.973], [5.844, 7.095, 23.438], [0.598, 1.894, 21.505], [7.596, 3.14, 23.088], [5.27, 3.082, 19.32], [0.339, 8.034, 17.335], [9.345, 9.532, 23.498], [9.648, 9.582, 15.537], [1.825, 3.822, 17.107], [9.348, 0.479, 21.981], [7.369, 8.223, 14.947], [7.595, 7.136, 21.484], [0.868, 6.874, 19.278], [4.758, 1.407, 17.207], [4.829, 7.597, 14.714], [10.463, 3.185, 18.417], [2.267, 9.691, 13.754], [5.88, 9.115, 12.764], [2.111, 5.47, 15.435], [9.452, 9.611, 13.792], [6.995, 2.504, 19.561], [5.581, 10.149, 15.084], [2.048, 2.928, 15.314], [2.613, 10.083, 15.546], [9.214, 0.689, 19.857], [0.578, 10.296, 13.256], [1.046, 7.001, 15.84], [6.034, 4.136, 14.716], [6.237, 8.599, 19.546], [4.802, 6.824, 17.836], [7.302, 9.826, 17.075], [6.234, 0.897, 16.31], [0.687, 10.757, 17.782], [0.672, 5.537, 17.65], [1.346, 8.03, 14.447], [4.225, 4.641, 14.49], [9.43, 4.953, 14.528], [2.32, 4.034, 13.949]]}, "run_times": ["melt and quench of 2 cells with the learned potential PET-MAD, 64 runs (169 atoms): 2,321 to 8,262 s each on 4 vCPUs (AMD EPYC, Intel Xeon).", "r²SCAN relaxation, 128 runs (169 atoms): 108 to 1,834 s each on 16 vCPUs (AMD EPYC, Intel Xeon).", "HSE06 single point, 4 runs (169 atoms): 456 to 996 s each on 16 vCPUs (AMD EPYC, Intel Xeon)."]}